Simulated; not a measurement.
{"step": "SiH3N(CH3)2* → N(CH3)2* + SiH3*", "covered_by": "CH2CHCH2*, 4 in the cell, or 3.4 a nm²", "face": "CoSi(100)", "about": "Part of a network of reactions for the thermal atomic layer deposition of CoSi on itself. The slab was cut from the crystal at rev-vdW-DF2's lattice (a = 4.419 Å), and is 7.5 Å thick, with its lowest 50% of atoms held and Co and Si outermost. In rev-vdW-DF2 it had the lowest surface energy, by only 1 to 3%, of 29 endings of 6 low-index faces that aren't polar, each in its smallest cell, at chemical potentials midway between those of the film's equilibria with its two neighbouring solids. In rev-vdW-DF2's tests of this slab with Cl, CO and an adatom, a finer k-mesh than the energies' moved an energy of adsorption by up to 0.008 eV (0.5%), a wider cell (where the site was the same) by 0.005 eV (0.3%), and more held layers by 0.01 eV (0.7%), where the percentages are of those energies' mean size. The clean slab has no moment in rev-vdW-DF2, but r²SCAN+rVV10 has a magnetic state that is 20 meV an atom lower, which isn't used.", "method": "Plane-wave PAW DFT in our DFT code. rev-vdW-DF2 made the structures and vibrations, from starts that learned potentials proposed, and r²SCAN+rVV10, optB88-vdW and RPBE are single points on those structures. optB88-vdW is close kin to rev-vdW-DF2, so their agreement shows little. RPBE has no dispersion, so it binds large fragments too weakly, to the slab and to each other. A star marks what is adsorbed. Energies are electronic, with no zero-point energy unless they say so. PET-MAD ran with D3 dispersion. The slab is Co48Si48, with its lowest 48 atoms held, in a cell of 1.17 nm² by 25 Å, with a dipole correction. Its k-mesh is 2×2 shifted for structures and 3×3 for energies, which are extrapolated from a Gaussian smearing of 0.2 eV. Each energy had a search for lower electronic states. rev-vdW-DF2's also tested for a magnet, and the other methods have spin only where it found one. In a bond or a structure the slab's atoms are marked (s) and the layer's (l), and z is from the slab's highest atom under the layer alone. Atoms count as bonded within 1.22 times the sum of their covalent radii plus 0.1 Å, and hollows of different stacking aren't told apart. Wavenumbers are with the slab held still, so by the reduced mass the stretch of a bond to one of its atoms is too low, by up to about half where that atom is much the lighter. The layer is held still too, so the stretch of a heavy atom's bond to one of its light atoms can be several times too low. The layer's copies are spectators, and whatever the equation names is added to them. Every structure has that same count, which stay whole on the slab but are arranged anew, and its energy is taken against the layer alone, as its own search arranged it, which needn't be the lowest way. What is added can squeeze the spectators into the rest of a small cell, which can cost more than on a wide face at this coverage. Only a metal atom that is added, bare or in a complex, may bond to spectators, and not if one of its ligands is their like. Any other bond to one counts as another species, and so as another step. Whether such a layer would form, or last at a process's temperature, isn't tested here. Each reactant and product is at its lowest found, in a cell of its own with the whole layer. But SiH3N(CH3)2* was sought by landing the free molecule, so a lower form may lie behind a barrier. A path may pass through such a form, and the values still count from the given one.", "the_layer_alone_in_rev-vdW-DF2": {"copies_by_their_bonds": {"C to 1 Co (×2); C to 1 Si": 4}}, "search": "The learned potential PET-MAD began 18 scans and 40 guesses with the bonds half made, tried tops in 64 further arrangements of the spectators, and refined the lowest. DFT tried 2 of its lowest paths, and a lower one may exist. Moves between sites, of the spectators too, are taken to be faster than the step.", "known_errors": ["Against 15 barriers of small molecules on Ru, Rh, Ir and NiAl, derived from measurements (three are those of functionals that match molecular beams, one of them RPBE), the mean absolute error was 0.41 eV (46% of the mean size) in rev-vdW-DF2, 0.50 (55%) in r²SCAN+rVV10, 0.35 (39%) in optB88-vdW and 0.16 (18%) in RPBE. On average rev-vdW-DF2 put the 7 from the gas 0.56 eV (77%) too low, the 5 splittings on the surface 0.29 eV (31%) too low and the 3 recombinations 0.28 eV (22%) too high. In rev-vdW-DF2, 29 differences between them of over 0.2 eV (0.87 on average) were 58% off, and 86% had the right sign. So rev-vdW-DF2 missed our pass mark (0.2 eV and 25%, with differences under 50% off and 85% right in sign). RPBE met it. Trends between faces are barely tested. No measured case had a halogen, a precursor or a large ligand, or was on Mo or a silicide.", "That check is of clean faces. Among spectators only two values were checked, water's binding among O on Ru and CO's barrier to burning among O on Rh (with 0.44 of a layer, against the measured 0.5), and the mean absolute error was 0.18 eV (20% of the mean size) in rev-vdW-DF2, 0.33 (37%) in r²SCAN+rVV10, 0.18 (21%) in optB88-vdW and 0.27 (30%) in RPBE. These are too few for a pass.", "A lower arrangement may exist. A fragment that is no step's reactant has seldom had such a start.", "Of 161 random states and tops on covered faces, a search twice as long from another seed found one lower by over 0.1 eV for 29 (18%), by 1.12 eV at most, and only a higher one for 25. It found one for 1 of the 2 that had none.", "In 14 random cases with no spin in the narrower cells, VASP's r²SCAN+rVV10 gave the saddles' heights over their two ends within 0.008 eV of this program's on average (1.0% of their mean size), and 0.04 eV at worst."], "outcome": "On the lowest proposed path DFT couldn't converge this step's saddle, so the barrier is only an estimate, which may be too high or too low. The top is no stationary point: DFT relaxed it with its reacting coordinates held where PET-MAD's path was highest, and with springs on any other bond within the adsorbate that was about to part. ", "top_above_the_reactants_eV": {"clean": {"r²SCAN+rVV10": 1.12, "RPBE": 1.05}}, "top_above_the_free_molecule_eV": {"clean": {"r²SCAN+rVV10": -1.23, "optB88-vdW": -0.94, "RPBE": 0.24}}, "entrance": "PET-MAD pressed the molecule through the layer onto the slab and lifted it off in several ways, and DFT relaxed only the highest point of the lowest one or two, with the height of its centre held and springs that keep its bonds from stretching far, which can raise it. A point whose layer then moved by over 0.8 Å is passed over, so the easiest way in may be lower. It lay 4.8 Å from the slab, and at -0.35 eV against the free molecule in rev-vdW-DF2. So no clear barrier over the gas was seen, but the potential may hide one further in.", "in_rev-vdW-DF2": {"apart": {"SiH3N(CH3)2*": "Si to 1 Co and 1 Si; H to 1 Co", "SiH3*": "Si to 2 Co and 1 Si; H to 1 Co"}, "at_the_top": {"bonds_to_the_slab_Å": {"N5–Co(s)": [2.0], "Si10–Co(s)": [2.26], "Si10–Si(s)": [2.45], "H11–Co(s)": [1.56]}, "own_bonds_Å": {"C1–N5": 1.46, "N5–C6": 1.46, "Si10–H11": 1.69, "Si10–H12": 1.49, "Si10–H13": 1.5}, "bader_charge_e": -0.29, "bader_charges_e": {"C1": 0.33, "N5": -0.96, "C6": 0.31, "Si10": 1.8}, "work_function_eV": {"the_layer_alone": 4.07, "with_it": 4.04}, "wavenumbers_cm-1": "145i 130 156 197 206 220 248 267 293 329 381 475 506 525 651 664 915 969 1011 1051 1087 1128 1135 1195 1373 1397 1413 1428 1440 1463 1716 2137 2163 2869 2877 2909 2915 3032 3053", "to_the_nearest_spectators_Å": ["H7–H(l) 1.78", "H2–H(l) 1.83", "H8–H(l) 1.90"]}}, "notes": ["In RPBE the reactant lies above the free molecule at this structure, so barriers and rates from that state mean little there."], "doubts": ["Some of these results are doubtful; see the notes after them."], "notes_on_the_results": {"doubts": ["In rev-vdW-DF2 1 of 5 starts of SiH3N(CH3)2* didn't stay as they were. The lowest of those became SiH2N(CH3)2* + H*, 0.41 eV above the given state, which may be short-lived.", "On PET-MAD 8 of 56 starts of SiH3N(CH3)2* broke up, so it may split where it reaches the slab, as most of those starts put it in a ready hole in the layer. Its state is only the lowest that stayed whole.", "In rev-vdW-DF2 2 of 5 starts of SiH3N(CH3)2* on the clean face didn't stay as they were. The lowest of those became SiH2N(CH3)2* + H*, 0.10 eV below the given state, which may be short-lived.", "On PET-MAD 37 of 112 starts of SiH3N(CH3)2* on the clean face broke up, so it may split as it lands. Its state is only the lowest that stayed whole."]}, "run_times": ["a search for a fragment's layers with the learned potential PET-MAD (176 atoms): 5,891 s on 16 vCPUs (AMD EPYC).", "anneals by molecular dynamics, and relaxations with a learned potential, and not DFT (128 atoms): 136 s on one shared H100.", "relaxations with a learned potential, and not DFT (128 atoms): 2 s on one shared H100.", "rev-vdW-DF2 relaxation of a slab in our DFT code, 5 runs (128 atoms): 104 to 301 s each on 16 vCPUs (AMD EPYC).", "rev-vdW-DF2 single point on a slab in our DFT code, with a search for lower electronic states, 4 runs (128 to 141 atoms): 40 to 891 s each on 16 vCPUs (AMD EPYC, Intel Xeon).", "a search for a fragment's poses with the learned potential PET-MAD (109 atoms): 1,378 s on 16 vCPUs (AMD EPYC).", "a search for a step's saddles with the learned potential PET-MAD, 2 runs (109 to 141 atoms): 2,205 to 2,637 s each on 16 vCPUs (AMD EPYC).", "a search for a fragment's poses among spectators with the learned potential PET-MAD (141 atoms): 1,311 s on 16 vCPUs (Intel Xeon).", "rev-vdW-DF2 search for a saddle and its ends in our DFT code, with the learned potential PET-MAD choosing the steps (141 atoms): 1,748 s on 16 vCPUs (AMD EPYC).", "r²SCAN+rVV10 single point on a slab in our DFT code, with a search for lower electronic states, 2 runs (128 to 141 atoms): 253 to 271 s each on 16 vCPUs (Intel Xeon).", "optB88-vdW single point on a slab in our DFT code, with a search for lower electronic states, 2 runs (128 to 141 atoms): 144 to 171 s each on 16 vCPUs (Intel Xeon).", "RPBE single point on a slab in our DFT code, with a search for lower electronic states, 2 runs (128 to 141 atoms): 55 to 121 s each on 16 vCPUs (AMD EPYC, Intel Xeon).", "rev-vdW-DF2 force constants of an adsorbate by finite differences in our DFT code, 3 runs (141 atoms): 646 to 864 s each on 16 vCPUs (AMD EPYC, Intel Xeon)."]}